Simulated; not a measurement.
{"formula": "NaSc2PaS6", "space_group": "R3", "property": "spin–orbit splittings at the band edges", "method": {"name": "r²SCAN with spin–orbit coupling", "program": "dft", "known_error": "In our tests on 11 semiconductors with no atom heavier than tellurium, r²SCAN's split-off energies were typically 5% under the measured ones (in Carrier and Wei, arXiv:cond-mat/0403409), while its gaps are usually too narrow, and its spin splittings have had only one test against measurement (Sakano et al., arXiv:1205.3005)."}, "notes": ["The bands, and so the gap, were made self-consistent with spin–orbit coupling, with no atom moved.", "Coordinates of k are in the reciprocal axes of the conventional cell.", "The remaining notes are on the crystal's structure and ground state.", "Few compounds of Pa have been made, so a missing competing phase is likelier than usual.", "The gap in r²SCAN is typically 20 to 30% too narrow, by our tests.", "With spin–orbit coupling a gap in r²SCAN is usually too narrow, so it needn't be nearer the real one than the gap without."], "values": {"r²SCAN_gap_without_the_coupling_eV": 2.11, "r²SCAN_gap_with_the_coupling_eV": 1.98, "valence_top_at": "near k = (0.47, 0.06, 0.48)", "conduction_bottom_at": "near k = (0.17, 0.17, 0.25)", "valence_spin_splitting_meV": 18, "valence_spin_splitting_coefficient_α_eV_Å": 0.22, "conduction_spin_splitting_meV": 69}, "structure": {"cell": {"a": 6.689, "c": 17.936}, "sites": [["Na", "3a", 0, 0, 0], ["Sc", "3a", 0, 0, 0.2052], ["Sc", "3a", 0, 0, 0.7133], ["Pa", "3a", 0, 0, 0.5173], ["S", "9b", 0.0272, 0.3455, 0.7841], ["S", "9b", 0.0659, 0.7163, 0.2819]], "relaxed_in": "r²SCAN", "starting_structure": "a calculated one from the Alexandria database"}, "ground_state": {"method": "r²SCAN", "program": "dft", "energy_above_hull_meV_per_atom": 52, "magnetic_order": "none"}, "notes_on_the_results": {"notes": ["Without the coupling, neither edge is a threefold level that lies clear of the other bands, so no split-off energy is given.", "Spins at the valence edge: the band's two branches lie 18 meV apart. The edge lies 0.053 Å⁻¹ from the zone-boundary point k = (0.5, 0, 0.5), where time reversal makes them meet, and 6.5 meV higher than the band there. Near that point they part by 2αk, with a linear coefficient α of 0.22 eV Å roughly along [1 2 0], 0.08 roughly along [1 0 0], and next to nothing at right angles to both. The spins mix Rashba's pattern with a radial one. Their component along any one axis makes up at most 89% of their squared length, with each direction of k weighted by its splitting squared. The points that are equivalent to it, or nearly, have other axes, and over them all the share is 38%. Rashba's pattern makes up 37% of the spins' squared length, with the same weights.", "Spins at the conduction edge: the band's two branches lie 69 meV apart. The edge is a valley away from the k-points at which time reversal makes them meet, so it has no linear coefficient. Of such points the band comes nearest to the edge at Γ, 26 meV higher, near which its branches part by 2αk, with α of 0.16 eV Å across [0 0 1] and 0.05 along it."]}, "run_times": {"this_property": ["r²SCAN+SOC single point with band energies (10 atoms, 50 k-points, with a search for the band edges over many further k-points): 26 s on 16 vCPUs (Intel Xeon)."]}}